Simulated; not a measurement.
{"material": "amorphous SiO₂/largely crystalline HfO₂ with an oxide layer of 50% P and 50% Yb, at 3.6×10¹⁴ cations/cm²", "family": "thinner and thicker dipole layers between amorphous silica and largely crystalline hafnia", "design": {"dopant": "P", "codopant": "Yb", "share": 50, "cations": 4}, "added_cations_1e14_per_cm2": {"P": 1.81, "Yb": 1.81}, "method": "Learned potentials made this structure. NEP89 quenched the two films, and PET-MAD relaxed them, and then, with every mass set to 25 u, melted the middle of the stack at 5000 K, held it at 3200 K for 4.5 ps, cooled it to 1400 K in 9 ps and then to 100 K, and relaxed it. r²SCAN in VASP at 420 eV (PAW, Γ point, dipole correction) then relaxed it for up to 12 steps, towards 0.12 eV/Å. Atoms tagged 0 stayed where the potentials put them, and those tagged 2 moved as one body. A threshold shift is the vacuum step of a blank, which is the same stack with a layer of HfO₂, less this stack's. The learned potential is poor for open 4f shells, so it melted Lu in place of Yb, and only the DFT relaxation tells the two apart. There Yb is trivalent, with its 4f electrons held in the core, so their levels are left out of the gap. In trials with P alone, at eight cations a cell, no chain of bonds joined the silica to the hafnia in 3 of 16 cells. The shift of such a cell is that of two separate faces with the oxide between them, and not of a bonded gate stack. Our DFT code has no PAW file of Eu, Gd or Yb with 4f in the core, so VASP calculated these cells. The undoped ones are our DFT code's. The blank's layer has as many cations as this one. What HSE06 adds to the blank is taken from a blank with eight. No cell was tested for whether bonds still join the silica to the hafnia.", "check_against_measurements": "At this dose the method failed its check. With La, Al and Y, mean shifts from the blank were 0.165 V off, where predicting no shift gives 0.166, though the three came out in the measured order. From the stack with no layer, which wasn't the check's zero, they were 0.05 V off. The measured values were interpolated or scaled from other doses, and the other elements and quantities are unchecked at this one. No measured shift was compared for P. No measured shift was compared for Yb.", "limits": "There is no silicon channel, gate metal or fixed charge, and the layer was put at the interface by hand. The potentials have no explicit long-range electrostatics. PET-MAD's energies favour large dipoles more than r²SCAN's do, so it probably exaggerates differences between layers. The slab's free faces can set its gap. The melt's height is fixed by an assumed volume for each oxide, which the added thickness mostly repeats.", "note": "This is one small glass. Its step scatters from glass to glass by 0.6 to 1.2 V, depending on the layer, so only the mean of many is a prediction. A state's shares are of its weight inside VASP's PAW spheres, and another division would give other shares.", "zero_of_the_shifts": "The blank only adds HfO₂ to HfO₂, which should shift nothing, yet its vacuum step lies 0.21 ± 0.05 V from that of the stack with no layer, for an unknown cause. So the zero of these shifts is unsure by about that much, and those from the blank were mostly more negative than the measured ones. This layer's mean shift is negative from the blank and positive from the stack with no layer, so the calculation doesn't show which way it moves a threshold.", "threshold_shift_of_all_cells_V": {"mean": -0.205, "standard_error": 0.078, "cells": 126, "mean_from_the_stack_with_no_layer": 0.014}, "r2SCAN": {"vacuum_step_hafnia_less_silica_eV": -1.501, "slab_gap_eV": 4.072, "highest_filled_state_shares": {"O": 0.91, "Si": 0.0, "Hf": 0.06, "Yb": 0.02, "P": 0.0}, "lowest_empty_state_shares": {"O": 0.12, "Si": 0.0, "Hf": 0.87, "Yb": 0.0, "P": 0.0}, "threshold_shift_V": 0.419, "largest_force_left_eV_per_angstrom": 0.726, "dopants": {"P": {"effective_coordination_number": 3.97, "oxygen_bond_angstrom": 1.532, "share_of_its_oxygens_on_Si": 0.12, "share_of_its_oxygens_on_Hf": 0.62}, "Yb": {"effective_coordination_number": 4.9, "oxygen_bond_angstrom": 2.134, "share_of_its_oxygens_on_Si": 0.11, "share_of_its_oxygens_on_Hf": 0.67}}, "Si_O_Si_bridges": 44, "oxygens_on_one_Si": 7, "O_O_bonds": 0}, "structure_from_the_learned_potentials": {"cell_angstrom": [10.5, 10.5, 28.0], "elements": "O O Si Si Si Si O Si O O O Si O O O O O O O O Si Si Si Si O O O O O O O Si O O O O O O Si O Si O O O Si Si Si Si O O Si Si Si O O O Si O O O O O O Si Si Si O O O O O O Hf O O O Hf O Hf O O Hf Hf O Hf O O O O Hf O Hf Hf O O O O O O O O O O O O O O O O Hf O O Hf Hf O Hf O O O O Hf Hf Hf O Hf Hf Hf Hf O O O O O O Hf O O O O Hf Hf O O Hf Yb O O P O P O O O O O Yb", "tags": "010000111110011101010010010000100010011011011011111011111011000100110000112111222221222122211122112221212111111212222112121212211211222112112121111111111111", "positions_angstrom": [[1.488, 1.186, 6.868], [2.98, 3.713, 10.718], [5.208, 3.607, 6.212], [2.001, 6.512, 8.433], [0.108, 1.765, 7.562], [2.524, 10.424, 6.642], [10.427, 3.538, 11.13], [7.925, 0.793, 11.865], [3.083, 5.906, 12.051], [4.9, 10.065, 12.854], [6.901, 2.051, 11.956], [10.142, 4.735, 7.862], [2.964, 9.984, 8.161], [9.405, 8.469, 10.399], [3.761, 1.962, 12.467], [8.24, 0.061, 13.226], [0.076, 7.246, 5.068], [8.508, 7.486, 13.107], [6.92, 10.474, 6.08], [5.962, 7.85, 11.994], [5.449, 0.636, 6.414], [6.545, 5.991, 6.354], [4.002, 4.856, 11.241], [3.738, 6.014, 6.077], [5.057, 3.62, 7.828], [6.469, 3.634, 9.827], [7.717, 6.801, 5.598], [5.443, 2.107, 5.735], [2.614, 6.814, 5.244], [1.752, 9.341, 5.71], [2.094, 7.094, 9.93], [5.653, 4.68, 8.892], [9.348, 0.839, 7.053], [1.266, 7.563, 7.437], [4.769, 9.582, 10.141], [9.539, 5.99, 7.042], [3.376, 6.123, 7.662], [3.595, 1.426, 9.786], [9.298, 4.626, 10.76], [9.103, 8.836, 6.183], [4.77, 8.994, 11.673], [0.279, 1.725, 9.154], [10.342, 3.314, 7.082], [9.362, 1.199, 11.241], [6.617, 3.559, 11.44], [9.23, 7.217, 5.998], [3.023, 2.14, 11.094], [6.835, 7.436, 13.342], [4.67, 5.492, 9.896], [9.128, 4.547, 9.146], [0.128, 2.003, 10.733], [4.172, 0.146, 9.039], [2.256, 7.234, 11.547], [7.972, 4.412, 11.675], [1.564, 4.013, 14.198], [9.852, 6.011, 11.301], [9.969, 6.817, 12.679], [7.96, 9.428, 8.278], [1.504, 1.578, 11.476], [7.342, 10.289, 10.696], [6.523, 4.466, 5.786], [3.907, 4.44, 5.649], [3.986, 0.092, 5.894], [8.297, 9.332, 9.832], [1.427, 7.761, 5.82], [8.323, 10.082, 6.851], [5.279, 4.241, 12.078], [3.264, 8.434, 11.867], [5.176, 6.732, 5.887], [1.083, 5.178, 8.473], [6.45, 5.825, 8.004], [5.37, 0.556, 8.034], [7.923, 7.106, 18.718], [4.122, 1.526, 15.094], [7.603, 4.436, 21.109], [9.212, 8.608, 19.063], [6.032, 5.558, 16.029], [9.397, 5.632, 19.244], [7.604, 8.217, 22.488], [0.609, 6.97, 20.907], [4.104, 4.442, 21.119], [5.854, 5.553, 21.393], [4.102, 8.22, 22.494], [0.75, 7.143, 17.92], [5.854, 0.309, 21.401], [0.604, 4.441, 21.119], [9.353, 1.671, 22.881], [1.871, 3.332, 18.664], [2.353, 1.676, 22.888], [4.103, 2.972, 22.512], [5.854, 1.673, 22.879], [0.79, 8.751, 18.867], [8.658, 2.738, 16.471], [10.163, 9.182, 15.267], [2.354, 9.368, 22.925], [2.354, 4.121, 22.932], [4.647, 6.779, 16.764], [9.7, 3.626, 14.927], [9.35, 4.116, 22.93], [0.606, 9.695, 21.109], [4.096, 1.723, 20.926], [7.574, 6.226, 17.003], [2.352, 6.926, 22.872], [6.556, 8.626, 14.466], [7.602, 1.718, 20.923], [5.851, 0.108, 19.318], [9.979, 3.192, 17.874], [5.422, 5.321, 19.242], [6.659, 0.691, 15.264], [5.021, 10.248, 14.819], [6.36, 6.107, 14.112], [4.092, 6.971, 20.908], [8.126, 9.769, 15.056], [0.606, 8.218, 22.493], [5.856, 9.364, 22.92], [2.354, 0.314, 21.406], [7.604, 9.691, 21.102], [2.932, 8.579, 18.812], [7.0, 3.675, 15.938], [4.102, 9.695, 21.109], [4.021, 10.408, 18.554], [0.604, 2.971, 22.513], [3.914, 3.873, 18.772], [9.355, 6.921, 22.86], [0.637, 1.743, 18.848], [9.354, 5.552, 21.392], [2.353, 5.558, 21.397], [4.371, 7.079, 18.667], [6.127, 7.996, 18.927], [5.857, 4.118, 22.931], [1.368, 0.552, 14.982], [2.114, 0.407, 19.304], [5.852, 6.924, 22.859], [0.605, 1.723, 20.926], [7.604, 2.969, 22.509], [2.624, 5.593, 19.134], [9.498, 0.626, 19.305], [9.352, 9.362, 22.918], [4.224, 1.931, 18.229], [7.719, 10.338, 18.614], [9.355, 0.308, 21.402], [7.459, 1.591, 17.631], [7.602, 6.965, 20.905], [0.654, 5.159, 18.271], [5.53, 2.208, 16.557], [10.31, 5.847, 13.99], [4.434, 9.924, 16.734], [0.336, 4.647, 14.83], [9.503, 0.929, 15.812], [0.262, 10.468, 15.811], [0.688, 10.345, 17.315], [0.678, 5.131, 16.247], [4.603, 4.144, 16.93], [7.783, 9.298, 16.987], [0.907, 7.564, 12.421], [2.458, 2.107, 14.015]]}, "structure_after_r2SCAN": {"cell_angstrom": [10.5, 10.5, 28.0], "elements": "O O Si Si Si Si O Si O O O Si O O O O O O O O Si Si Si Si O O O O O O O Si O O O O O O Si O Si O O O Si Si Si Si O O Si Si Si O O O Si O O O O O O Si Si Si O O O O O O Hf O O O Hf O Hf O O Hf Hf O Hf O O O O Hf O Hf Hf O O O O O O O O O O O O O O O O Hf O O Hf Hf O Hf O O O O Hf Hf Hf O Hf Hf Hf Hf O O O O O O Hf O O O O Hf Hf O O Hf Yb O O P O P O O O O O Yb", "tags": "010000111110011101010010010000100010011011011011111011111011000100110000112111222221222122211122112221212111111212222112121212211211222112112121111111111111", "positions_angstrom": [[1.488, 1.186, 6.868], [2.989, 3.706, 10.78], [5.208, 3.607, 6.212], [2.001, 6.512, 8.433], [0.108, 1.765, 7.562], [2.524, 10.424, 6.642], [10.504, 3.614, 11.127], [7.962, 0.852, 11.851], [3.128, 5.937, 12.045], [5.028, 10.112, 12.874], [6.892, 2.069, 11.987], [10.142, 4.735, 7.862], [2.964, 9.984, 8.161], [9.502, 8.579, 10.396], [3.765, 1.873, 12.43], [8.398, 0.15, 13.195], [0.076, 7.246, 5.068], [8.68, 7.657, 13.087], [6.92, 10.474, 6.08], [6.13, 7.969, 11.991], [5.449, 0.636, 6.414], [6.545, 5.991, 6.354], [4.019, 4.858, 11.255], [3.738, 6.014, 6.077], [5.057, 3.62, 7.828], [6.477, 3.646, 9.838], [7.717, 6.801, 5.598], [5.443, 2.107, 5.735], [2.614, 6.814, 5.244], [1.752, 9.341, 5.71], [2.161, 7.119, 9.911], [5.653, 4.68, 8.892], [9.348, 0.839, 7.053], [1.266, 7.563, 7.437], [4.825, 9.629, 10.148], [9.539, 5.99, 7.042], [3.376, 6.123, 7.662], [3.591, 1.443, 9.759], [9.335, 4.668, 10.766], [9.103, 8.836, 6.183], [4.885, 9.052, 11.68], [0.289, 1.77, 9.137], [10.342, 3.314, 7.082], [9.307, 1.345, 11.139], [6.642, 3.578, 11.45], [9.23, 7.217, 5.998], [2.997, 2.112, 11.079], [7.025, 7.605, 13.33], [4.672, 5.483, 9.9], [9.139, 4.564, 9.155], [0.139, 2.07, 10.707], [4.172, 0.146, 9.039], [2.365, 7.287, 11.517], [8.012, 4.409, 11.674], [1.922, 4.355, 14.164], [9.854, 6.084, 11.265], [10.081, 6.939, 12.597], [7.96, 9.428, 8.278], [1.488, 1.562, 11.412], [7.377, 10.299, 10.722], [6.523, 4.466, 5.786], [3.907, 4.44, 5.649], [3.986, 0.092, 5.894], [8.338, 9.372, 9.828], [1.427, 7.761, 5.82], [8.323, 10.082, 6.851], [5.3, 4.255, 12.103], [3.403, 8.448, 11.861], [5.176, 6.732, 5.887], [1.083, 5.178, 8.473], [6.45, 5.825, 8.004], [5.37, 0.556, 8.034], [8.236, 7.527, 18.523], [4.514, 1.749, 15.04], [7.948, 4.866, 20.956], [9.569, 8.969, 19.036], [6.32, 5.786, 16.0], [9.716, 6.023, 19.11], [7.948, 8.647, 22.335], [0.953, 7.4, 20.754], [4.448, 4.872, 20.966], [6.199, 5.982, 21.24], [4.446, 8.65, 22.341], [1.07, 7.435, 17.809], [6.198, 0.738, 21.248], [0.948, 4.871, 20.966], [9.698, 2.101, 22.728], [2.206, 3.648, 18.49], [2.697, 2.106, 22.735], [4.448, 3.402, 22.359], [6.198, 2.103, 22.726], [1.115, 8.984, 18.831], [9.022, 3.021, 16.407], [10.467, 9.442, 15.198], [2.698, 9.798, 22.772], [2.698, 4.55, 22.779], [4.943, 7.059, 16.636], [10.136, 3.702, 14.851], [9.694, 4.546, 22.777], [0.951, 10.125, 20.956], [4.44, 2.152, 20.772], [7.877, 6.515, 16.892], [2.697, 7.355, 22.719], [6.803, 8.795, 14.477], [7.947, 2.148, 20.77], [6.205, 0.488, 19.2], [10.301, 3.519, 17.813], [5.74, 5.672, 19.094], [6.947, 0.82, 15.281], [5.3, 10.4, 14.793], [6.558, 6.266, 14.082], [4.436, 7.401, 20.755], [8.398, 9.933, 15.054], [0.95, 8.648, 22.34], [6.2, 9.794, 22.767], [2.698, 0.744, 21.253], [7.948, 10.121, 20.949], [3.239, 8.9, 18.751], [7.358, 3.93, 15.907], [4.446, 10.125, 20.956], [4.361, 10.71, 18.499], [0.948, 3.401, 22.36], [4.227, 4.152, 18.686], [9.699, 7.351, 22.708], [0.987, 2.063, 18.719], [9.698, 5.982, 21.24], [2.698, 5.988, 21.244], [4.68, 7.391, 18.524], [6.414, 8.339, 18.804], [6.201, 4.548, 22.778], [1.635, 0.873, 15.015], [2.486, 0.797, 19.189], [6.196, 7.354, 22.706], [0.95, 2.153, 20.773], [7.948, 3.399, 22.356], [2.953, 5.915, 19.015], [9.822, 1.012, 19.186], [9.697, 9.791, 22.765], [4.519, 2.211, 18.127], [8.07, 10.639, 18.552], [9.7, 0.738, 21.249], [7.806, 1.838, 17.527], [7.946, 7.394, 20.752], [0.953, 5.466, 18.16], [5.893, 2.435, 16.506], [10.448, 5.958, 13.895], [4.715, 10.143, 16.702], [0.628, 4.871, 14.754], [9.756, 1.14, 15.805], [0.529, 10.717, 15.791], [0.971, 10.576, 17.282], [0.904, 5.421, 16.154], [4.916, 4.402, 16.856], [8.129, 9.414, 17.012], [1.006, 7.67, 12.334], [2.791, 2.396, 14.121]]}, "run_times": ["melt and quench of 2 cells with the learned potential PET-MAD, 64 runs (156 atoms): 1,892 to 5,159 s each on 4 vCPUs (AMD EPYC, Intel Xeon).", "r²SCAN relaxation in VASP, 128 runs (156 atoms): 728 to 9,802 s each on 16 vCPUs (AMD EPYC, Intel Xeon).", "HSE06 single point in VASP, 4 runs (156 atoms): 1,035 to 1,265 s each on 16 vCPUs (AMD EPYC, Intel Xeon)."]}